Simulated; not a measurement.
{"formula": "Ac3US7", "space_group": "Cmcm", "property": "Bader charges", "method": {"name": "r²SCAN+rVV10, with Bader's analysis of the density", "program": "our DFT code", "known_error": "In our tests on over 100 crystals, our DFT code's and VASP's mean charges of an element differed by 0.01 e in the median, and by about 0.3 e at most, in perchlorates, where our DFT code's match a calculation with all the electrons."}, "notes": ["Sites are numbered by element in the order of the structure's list, and are given only where an element's atoms differ by 0.05 e or more.", "A Bader charge is not an oxidation state: in a salt it's usually smaller, and in an alloy it also counts how the atoms share the space.", "Our own script averages the atoms' charges, and gives any maximum of the density on a bond between two like atoms of a non-metal or metalloid to those atoms.", "The values leave out spin–orbit coupling.", "The remaining notes are on the crystal's structure and ground state.", "A partly filled 5f shell has several states in r²SCAN, and a calculation can end in one that is up to 0.1 eV per atom above the lowest, with another gap and another ranking of the magnetic orders.", "The ground state's moments on uranium are the spins alone, without the orbital moments that spin–orbit coupling brings. The real moments on uranium, and their order, may be quite different, or they may vanish.", "r²SCAN puts the filled 5f levels of uranium too high and the empty ones too low, so the real gap may be much wider than r²SCAN's.", "With spin–orbit coupling a gap in r²SCAN+rVV10 is usually too narrow, so it needn't be nearer the real one than the gap without.", "r²SCAN+rVV10 can choose the wrong magnetic order, or give one to a crystal that really has none."], "caution": "The crystal's structure or ground state is in some doubt; see the notes after the results.", "structure": {"cell": {"a": 9.484, "b": 13.65, "c": 9.821}, "sites": [["Ac", "4a", 0, 0, 0], ["Ac", "8g", 0.2293, 0.2726, 0.25], ["U", "4b", 0, 0.5, 0], ["S", "4c", 0, 0.1327, 0.25], ["S", "4c", 0, 0.4304, 0.25], ["S", "4c", 0, 0.8723, 0.25], ["S", "16h", 0.2049, 0.3755, 0.5287]], "relaxed_in": "r²SCAN+rVV10", "starting_structure": "a calculated one from the Alexandria database"}, "values": {"mean_charges_e": {"Ac": 2.12, "U": 2.2, "S": -1.22}, "charges_of_unlike_sites_e": {"S1": -1.34, "S2": -1.13, "S3": -1.39, "S4": -1.17}, "mean_basin_volumes_Å3": {"Ac": 24.8, "U": 18.6, "S": 32.1}}, "ground_state": {"method": "r²SCAN+rVV10", "program": "our DFT code", "energy_above_hull_meV_per_atom": 70, "magnetic_order": "antiferromagnetic"}, "notes_on_the_results": {"notes": ["The remaining notes are on the crystal's structure and ground state.", "The ground state's band edges weren't searched for again with spin–orbit coupling, so its gap with that may be too wide."]}, "run_times": {"this_property": ["Our DFT code, r²SCAN+rVV10 single point with Bader charges (44 atoms, 36 k-points, spin-polarised): 4.4 min on 16 vCPUs (Intel Xeon)."]}}